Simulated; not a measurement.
{"material": "amorphous Si₇₁Mg₂₉ oxide", "nominal_atomic_percent": {"Mg": 10.7, "O": 63.1, "Si": 26.2}, "how_its_cells_were_made": "The learned potential PET-MAD-S 1.6 cooled 6 melts of about 99 atoms (starting temperature 4000 to 4400 K) at 87 to 98 K/ps, with its pressure corrected to DFT's, to 45% of their starting temperature, and then to 300 K in a few ps. VASP, in r²SCAN+rVV10 without spin, then relaxed each glass's atoms and volume at 0 K. Springs kept the hot anions from pairing. So fast a quench leaves more disorder than a real glass has, and the composition may really crystallise or unmix.", "cell": "Number 6 of 6. One cell's values scatter about the glass's.", "atoms_in_the_cell": {"Mg": 11, "O": 63, "Si": 26}, "structure": {"method": "A learned potential's quench, last relaxed in r²SCAN+rVV10 by our DFT code.", "cubic_cell_side_angstrom": 11.02, "positions_angstrom": {"Mg": [[5.68, 8.86, 5.68], [9.15, 1.06, 2.42], [3.56, 10.34, 0.86], [8.79, 9.16, 2.07], [4.16, 9.82, 8.69], [1.58, 5.56, 3.89], [5.76, 9.65, 2.75], [5.74, 5.96, 7.63], [10.02, 6.72, 3.43], [9.88, 2.63, 5.44], [8.53, 2.98, 0.51]], "O": [[1.95, 7.18, 2.35], [5.68, 1.83, 10.52], [7.28, 11.02, 6.0], [3.57, 1.91, 3.07], [5.36, 5.94, 5.3], [4.0, 9.56, 6.8], [2.32, 8.59, 4.92], [5.02, 8.53, 10.21], [0.69, 0.33, 10.28], [4.32, 6.24, 8.84], [3.8, 2.65, 8.91], [0.09, 7.17, 0.48], [8.54, 3.48, 9.63], [0.36, 6.77, 4.85], [6.5, 10.21, 8.28], [8.04, 1.33, 8.24], [2.85, 4.94, 5.12], [1.41, 9.39, 0.89], [1.18, 6.09, 9.4], [4.84, 4.12, 6.9], [1.62, 0.89, 7.82], [5.82, 2.71, 1.98], [7.77, 10.44, 3.39], [6.28, 7.97, 3.96], [5.06, 3.64, 4.33], [9.98, 2.77, 1.78], [8.76, 8.82, 7.51], [10.19, 10.77, 1.44], [4.57, 9.93, 4.39], [7.75, 1.32, 1.04], [2.72, 8.24, 9.35], [3.27, 2.39, 0.42], [10.65, 8.45, 2.7], [0.12, 8.41, 8.75], [4.11, 8.77, 1.84], [9.6, 5.92, 9.76], [1.74, 7.23, 7.06], [2.26, 0.08, 5.37], [7.53, 8.29, 9.72], [5.57, 1.52, 7.36], [1.56, 3.3, 2.2], [3.49, 6.66, 0.38], [10.5, 2.16, 8.84], [7.95, 4.91, 0.51], [7.03, 9.28, 1.09], [10.89, 5.03, 2.95], [7.11, 5.55, 8.86], [5.21, 0.2, 1.53], [3.24, 2.25, 6.34], [6.34, 6.84, 0.63], [11.01, 9.01, 6.19], [6.36, 7.85, 7.23], [6.02, 1.27, 4.16], [0.17, 4.54, 0.32], [10.32, 10.77, 8.07], [4.3, 6.37, 2.95], [6.72, 5.51, 2.92], [8.7, 1.62, 4.3], [1.79, 0.67, 1.61], [9.05, 3.41, 6.94], [8.6, 7.04, 2.09], [0.64, 2.14, 5.62], [3.7, 0.16, 10.04]], "Si": [[3.29, 9.86, 5.35], [0.09, 3.91, 1.82], [6.14, 1.4, 1.02], [3.54, 7.3, 1.87], [7.3, 8.72, 8.18], [0.62, 10.85, 0.79], [7.46, 0.59, 4.47], [0.32, 0.79, 8.77], [8.21, 5.1, 9.83], [4.34, 4.61, 5.38], [4.37, 2.62, 7.41], [6.86, 0.58, 7.48], [0.01, 5.91, 10.51], [7.43, 6.09, 1.57], [5.72, 6.49, 3.78], [3.93, 7.24, 9.95], [1.09, 7.89, 5.71], [1.45, 7.48, 8.61], [5.11, 2.35, 3.39], [10.3, 9.23, 7.63], [9.04, 2.63, 8.3], [2.56, 2.1, 1.84], [1.86, 1.38, 6.24], [0.74, 8.08, 1.64], [4.09, 1.73, 10.2], [6.5, 8.32, 10.97]]}}, "density": {"method": "The volume that VASP's r²SCAN+rVV10 gave after the learned potential's quench.", "known_error": "It was 4% from the measured density (root mean square) in 45 oxide glasses and dense films.", "g_per_cm3": 2.49}, "thermal_conductivity": {"method": "Calculated by the harmonic theory of Allen and Feldman, in r²SCAN+rVV10 without spin, by our plane-wave PAW DFT code. That relaxed the cell's atoms again at its volume, to 0.003 eV/Å, and found its force constants by perturbation theory, at 500 eV and Γ. They were interpolated to 4×4×4 wavevectors, with the long-ranged forces of the Born charges. A mode's diffusivity sums its couplings to the others by the heat flux, and we gave that sum's delta function a Gaussian's standard deviation of 1.4 meV, which is four spacings of the lower half of the modes. The modes have Bose–Einstein statistics, and the structure is frozen at every temperature. Anharmonicity, the long free paths of sound waves, any electrons' heat and a film's interfaces are left out.", "known_error": "It usually reads low, and it failed its check on films. For about 55 bulk oxide glasses at room temperature, it gave a median 0.8 of the measured value, and 0.65 to 1.1 for eight in ten. About a quarter of those were measured as diffusivities, which we multiplied by our own heat capacities. For 19 oxide and nitride films the median was 0.8 too, but that range was 0.5 to 1.6, and it predicted the changes between one laboratory's films no better than assuming none. In–Zn and In–Ga–Zn oxides read 0.45 to 0.75, and no oxide of Hf or Zr could be checked. Other temperatures are nearly unchecked, and the cold values can be much lower still, as Si₃N₄'s was at 100 K.", "at_300_k_w_per_m_k": 0.965, "along_x_y_and_z_at_300_k_w_per_m_k": [1.12, 0.836, 0.939], "by_temperature_w_per_m_k": {"100 K": 0.459, "150 K": 0.657, "200 K": 0.795, "250 K": 0.893, "300 K": 0.965, "400 K": 1.06, "500 K": 1.12, "600 K": 1.16}}, "dielectric_response": {"method": "Perturbation theory in r²SCAN+rVV10 by our DFT code, on a shifted 2×2×2 mesh, with the ions' part from the harmonic modes at Γ. One soft mode can dominate that part in a cell.", "known_error": "These weren't themselves checked against measurements. In 356 oxide cells both constants were a median 2% above those of a method in VASP, whose static constant erred by about 25% against measured oxides. That one was 1.6 to 1.8 times too high for five of nine films with much La or Zr, and only 0.4 to 0.6 of the four highest measured constants, those of Nb₂O₅, SrTa₂O₆, LaLuO₃ and a bismuth borate.", "electronic_dielectric_constant": 2.34, "static_dielectric_constant": 5.95, "mean_born_charges_e": {"Mg": 2.03, "O": -1.64, "Si": 3.12}}, "run_times": ["r²SCAN+rVV10 relaxation, perturbation theory with a field and Allen–Feldman sums in our DFT code (100 atoms): 430 s on 16 vCPUs (AMD EPYC)."]}